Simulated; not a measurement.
{"formula": "LiCrO2", "space_group": "R-3m", "property": "Bader charges", "method": {"name": "r²SCAN+U (U = 1 eV on Cr), with Bader's analysis of the density", "program": "our DFT code", "known_error": "In our tests on over 100 crystals, our DFT code's and VASP's mean charges of an element differed by 0.01 e in the median, and by about 0.3 e at most, in perchlorates, where our DFT code's match a calculation with all the electrons."}, "notes": ["A Bader charge is not an oxidation state: in a salt it's usually smaller, and in an alloy it also counts how the atoms share the space.", "Our own script averages the atoms' charges, and gives any maximum of the density on a bond between two like atoms of a non-metal or metalloid to those atoms.", "The remaining notes are on the crystal's structure and ground state.", "In our tests on oxides, the gap in r²SCAN with a U missed measured ones by 0.5 eV on average, and was about as often too wide as too narrow.", "r²SCAN+U can choose the wrong magnetic order, or give one to a crystal that really has none."], "caution": "The crystal's structure or ground state is in some doubt; see the notes after the results.", "structure": {"cell": {"a": 2.9, "c": 14.382}, "sites": [["Li", "3a", 0, 0, 0], ["Cr", "3b", 0, 0, 0.5], ["O", "6c", 0, 0, 0.2424]], "relaxed_in": "r²SCAN+U (U = 1 eV on Cr)", "starting_structure": "a measured one from the Crystallography Open Database"}, "values": {"mean_charges_e": {"Li": 0.91, "Cr": 1.81, "O": -1.36}, "mean_basin_volumes_Å3": {"Li": 2.9, "Cr": 7.5, "O": 12.3}}, "ground_state": {"method": "r²SCAN+U", "program": "our DFT code", "energy_above_hull_meV_per_atom": 0, "magnetic_order": "antiferromagnetic"}, "notes_on_the_results": {"notes": ["The remaining notes are on the crystal's structure and ground state.", "A non-collinear magnetic order, of which none was calculated, is likely to be lower.", "In its magnetic order, a distortion strains the crystal by up to 0.3% and shifts atoms by up to 0.02 Å, which is averaged out in the structure that is given."]}, "run_times": {"this_property": ["Our DFT code, r²SCAN+U single point with Bader charges (16 atoms, 400 k-points, spin-polarised): 31 s on 16 vCPUs (AMD EPYC)."]}}